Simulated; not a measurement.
{"formula": "AuAsO4", "space_group": "C2/c", "property": "Raman spectrum", "method": {"name": "harmonic modes at Γ, from force constants, Born charges and Raman tensors by perturbation theory in r²SCAN, with Placzek's formula for a powder's areas at 532 nm and 300 K, off resonance", "program": "The DFT code, with our own scripts for the modes, their symmetries and their areas", "known_error": "In our tests on 40 insulators, half of 110 measured Raman lines were met within 1.4%, and nine in ten within 7%; the line of largest area was the one that is measured strongest in 8 of 10 crystals (whose spectra we took from memory), and no efficiency was set against a measured one."}, "notes": ["Strongest means of largest area. Widths aren't calculated, and a narrow line may stand taller.", "Only a few kinds of bond are examined in naming a mode's motion, so it may also stretch others.", "The values leave out spin–orbit coupling.", "The remaining notes are on the crystal's structure and ground state.", "In our tests on compounds of Rh, Ir, Pd, Pt or Au with oxygen or a halogen, the gap in r²SCAN was typically 30 to 50% narrower than HSE06's, which may itself be too wide."], "caution": "Some of these results are doubtful; see the notes after them.", "values": {"lines_allowed_by_symmetry": 15, "strongest_line_cm-1": 447, "strongest_line_percent_of_area": 54, "strongest_line_efficiency_1e-9_per_cm_per_sr": 990, "total_efficiency_1e-9_per_cm_per_sr": 1800, "lines": [{"frequency_cm-1": 117, "symmetry": "Bg", "area_percent_of_strongest": 2, "kinetic_energy_and_motion": "O 72%, As 28%; shifts AsO₄ groups"}, {"frequency_cm-1": 120, "symmetry": "Ag", "area_percent_of_strongest": 7, "kinetic_energy_and_motion": "As 50%, O 50%; shifts AsO₄ groups"}, {"frequency_cm-1": 176, "symmetry": "Bg", "area_percent_of_strongest": 1, "kinetic_energy_and_motion": "O 76%, As 24%; turns AsO₄ groups"}, {"frequency_cm-1": 213, "symmetry": "Bg", "area_percent_of_strongest": 4, "kinetic_energy_and_motion": "As 66%, O 34%; shifts AsO₄ groups"}, {"frequency_cm-1": 236, "symmetry": "Ag", "area_percent_of_strongest": "<1", "kinetic_energy_and_motion": "O 86%; bends AsO₄ groups"}, {"frequency_cm-1": 279, "symmetry": "Bg", "area_percent_of_strongest": 2, "kinetic_energy_and_motion": "O 73%, As 27%; turns AsO₄ groups"}, {"frequency_cm-1": 318, "symmetry": "Ag", "area_percent_of_strongest": 8, "kinetic_energy_and_motion": "O 83%, As 17%; bends AsO₄ groups"}, {"frequency_cm-1": 447, "symmetry": "Ag", "area_percent_of_strongest": 100, "kinetic_energy_and_motion": "O 99%; turns AsO₄ groups"}, {"frequency_cm-1": 529, "symmetry": "Bg", "area_percent_of_strongest": 12, "kinetic_energy_and_motion": "O 90%; bends AsO₄ groups"}, {"frequency_cm-1": 530, "symmetry": "Ag", "area_percent_of_strongest": 10, "kinetic_energy_and_motion": "O 94%; bends AsO₄ groups"}, {"frequency_cm-1": 531, "symmetry": "Bg", "area_percent_of_strongest": 8, "kinetic_energy_and_motion": "O 87%; bends AsO₄ groups"}, {"frequency_cm-1": 798, "symmetry": "Ag", "area_percent_of_strongest": 2, "kinetic_energy_and_motion": "O 93%; stretches As–O"}, {"frequency_cm-1": 821, "symmetry": "Bg", "area_percent_of_strongest": 11, "kinetic_energy_and_motion": "O 82%, As 18%; stretches As–O antisymmetrically"}, {"frequency_cm-1": 826, "symmetry": "Ag", "area_percent_of_strongest": 3, "kinetic_energy_and_motion": "O 95%; stretches As–O"}, {"frequency_cm-1": 864, "symmetry": "Bg", "area_percent_of_strongest": 12, "kinetic_energy_and_motion": "O 85%; stretches As–O antisymmetrically"}], "optical_modes_by_where_symmetry_allows_them": {"Raman": "7Ag + 8Bg", "infrared": "9Au + 9Bu"}, "mean_electronic_permittivity": 3.97}, "structure": {"cell": {"a": 8.031, "b": 5.879, "c": 7.849, "beta": 96.33}, "sites": [["Au", "4c", 0.25, 0.25, 0], ["As", "4e", 0, 0.0658, 0.25], ["O", "8f", 0.0212, 0.2291, 0.0743], ["O", "8f", 0.1808, 0.0861, 0.7826]], "relaxed_in": "r²SCAN", "starting_structure": "a calculated one from the Materials Project"}, "ground_state": {"method": "r²SCAN", "program": "dft", "energy_above_hull_meV_per_atom": 0, "magnetic_order": "none"}, "notes_on_the_results": {"notes": ["In the vibration at 447 cm⁻¹, with the largest move of an atom taken as 0.1 Å, the first-order changes of length include +0.02 to +0.03 Å for As–O (1.70 Å long) and +0.05 to +0.06 Å for Au–O (1.98 to 1.99 Å long).", "For the three strongest lines, the sites with at least 15% of the kinetic energy are: O2 (64%) and O1 (36%) in the Ag line at 447 cm⁻¹; O2 (74%) in the Bg line at 864 cm⁻¹; O2 (55%) and O1 (35%) in the Bg line at 529 cm⁻¹. An element's sites are numbered in the structure's order.", "With a least direct gap of only 2.44 eV in r²SCAN, the Raman strengths are rough, and in our test a gap of 1.2 eV gave ZnO the wrong strongest line. They grow fast as a gap narrows, so any error in the gap shows in them, and a laser of 2.33 eV that is near the real gap, or above it, gives other strengths, by resonance.", "A separate calculation of its harmonic spectrum, by frozen waves, found no imaginary mode at its own wavevectors."]}, "run_times": {"this_property": ["r²SCAN DFPT Γ-point phonons, permittivity and Born charges with their ground state (12 atoms, 96 k-points, further k-points of its own for the field's response): 31 s on 16 vCPUs (AMD EPYC).", "r²SCAN DFPT Raman tensors and χ⁽²⁾ with their ground state (12 atoms, 75 k-points, further k-points of its own for the field's response): 72 s on 16 vCPUs (AMD EPYC).", "Together these used 27 vCPU-minutes."]}}